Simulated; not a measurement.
{"formula": "Ni2Pt3Au", "space_group": "P4/mmm", "property": "Mössbauer parameters", "of": {"nucleus": "197Au"}, "method": {"name": "r²SCAN", "program": "dft", "known_error": "Those of linear gold(I) were 11 to 38% too small, and those of square-planar gold(III) up to 1.9 mm/s off, most of all where the measured one is near zero. These runs use the DFT code's usual PAW data, as the ground state did."}, "notes": ["The hyperfine field rests on the calculated magnetic order, leaves out its orbital and dipolar parts, which can be as large, and isn't given as a value. It has hardly been tested at this nucleus, and may be several times off.", "Spin–orbit coupling is left out, which can move the gradients at and beside Pt and Au. In our tests it moved some heavy elements' by next to nothing, and Bi's in Bi₂Se₃ by over half.", "The gradients are those of the magnetic state, whose order, uneven filling of the orbitals or slight distortion can give a site a gradient or an asymmetry that the structure's symmetry forbids.", "The remaining notes are on the crystal's structure and ground state.", "r²SCAN can give a metal moments that are too large, or that the real one lacks, and can choose the wrong order."], "values": {"sites": {"Au": {"isomer_shift_mm_per_s": null, "quadrupole_splitting_mm_per_s": 0.05, "Vzz_1e21_V_per_m2": 0.45, "asymmetry": 0, "Vzz_axis": "along c", "contact_hyperfine_field_T": null}}}, "structure": {"cell": {"a": 2.758, "c": 11.222}, "sites": [["Ni", "2g", 0, 0, 0.1566], ["Pt", "1c", 0.5, 0.5, 0], ["Pt", "2h", 0.5, 0.5, 0.3076], ["Au", "1b", 0, 0, 0.5]], "relaxed_in": "r²SCAN", "starting_structure": "a calculated one from the Alexandria database"}, "ground_state": {"method": "r²SCAN", "program": "dft", "energy_above_hull_meV_per_atom": 34, "magnetic_order": "ferromagnetic"}, "notes_on_the_results": {"notes": ["The parameters are for atoms at rest. Velocities are for the γ ray of 77.3 keV. The splitting has the sign of eQVzz, for the ground level's tabulated quadrupole moment Q of +547 mb (Stone, IAEA, INDC(NDS)-0833, 2021).", "At Au the isomer shift comes out as −0.35 mm/s.", "At Au the calculation gives a contact hyperfine field of −44.3 T, counted as positive along the crystal's net spin moment.", "By Löwdin's projections in the DFT code, Au's d orbitals hold 9.71 electrons, and dxy + dx²−y² − (dxz + dyz)/2 − dz² is +0.01, with z along the axis of Vzz. These counts move charge from anions to cations, so they compare only between sites with like neighbours, and to about 0.03 electron. A positive imbalance makes Vzz more positive, but uneven p orbitals, which aren't counted, often outweigh it.", "The isomer shift is against a source in Pt, from the density at the nucleus by a straight line that is fitted to the measured shifts of 12 sites. It misses those by nearly a fifth of their range, so the shift isn't given as a value."]}, "run_times": {"this_property": ["r²SCAN single point with electric field gradients, 3 runs (6 atoms, 4,410 k-points, spin-polarised): 30 to 80 s each on 16 vCPUs (Intel Xeon), summing to 3.1 min.", "r²SCAN search for the lowest filling of the orbitals with electric field gradients (6 atoms, 4,410 k-points, spin-polarised): 2.2 min on 16 vCPUs (Intel Xeon).", "r²SCAN single point with electric field gradients on a coarser k-mesh as a check (6 atoms, 2,048 k-points, spin-polarised): 4.4 min on 4 vCPUs (Intel Xeon).", "r²SCAN single point (6 atoms, 1,296 k-points, spin-polarised): 79 s on 4 vCPUs (AMD EPYC).", "Together these used 1.8 vCPU-hours."]}}